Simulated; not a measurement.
{"formula": "Cs2RbNpCl6", "space_group": "P2_1/c", "property": "magnetic ground state among collinear orders", "method": {"name": "r²SCAN+rVV10", "program": "dft", "known_error": "On compounds of Ce, Yb and the actinides in our tests, it told rightly whether a magnet has a net moment or is an antiferromagnet in 29 of 41, and gave moments to 30 of 43 that have no magnetic order."}, "notes": ["The moments are spins alone, and a site's is that within a sphere whose radius is about 0.4 of its atom's shortest bond.", "The values with spin–orbit coupling rest on a further run, with no atom moved and the spins started along c. All the others leave it out. A small change in an actinide's spin doesn't show that the coupling matters little.", "A partly filled 5f shell has several states in r²SCAN, and a calculation can end in one that is up to 0.1 eV per atom above the lowest, with another gap and another ranking of the magnetic orders.", "The moments on neptunium are the spins alone, without the orbital moment, which opposes the spin and is usually as large or larger. The real moments on neptunium, and their order, may be quite different, or they may vanish.", "r²SCAN puts the filled 5f levels of neptunium too high and the empty ones too low, so the real gap may be much wider than r²SCAN's, as it was by 1.5 to 2 eV in our tests of three dioxides.", "With spin–orbit coupling a gap in r²SCAN+rVV10 is usually too narrow, so it needn't be nearer the real one than the gap without."], "caution": "Some of these results are doubtful; see the notes after them.", "structure": {"cell": {"a": 7.676, "b": 8.409, "c": 13.612, "beta": 123.48}, "sites": [["Cs", "4e", 0.2248, 0.0729, 0.7523], ["Rb", "2a", 0, 0, 0], ["Np", "2d", 0.5, 0, 0.5], ["Cl", "4e", 0.1622, 0.1751, 0.4556], ["Cl", "4e", 0.2851, 0.7189, 0.4527], ["Cl", "4e", 0.3602, 0.0324, 0.2679]], "relaxed_in": "r²SCAN+rVV10", "starting_structure": "a calculated one from the Alexandria database"}, "values": {"magnetic_order": "ferromagnetic", "kind_of_order_is_decided_in_this_method": false, "net_moment_μB_per_formula_unit": 4.0, "magnetisation_T": 0.13, "site_moments_μB": {"Np": 3.68}, "with_spin_orbit": {"sizes_of_spin_moments_μB": {"Np": 3.55}, "net_spin_moment_μB_per_formula_unit": 3.88}, "without_it_on_the_same_k_points": {"sizes_of_spin_moments_μB": {"Np": 3.68}, "net_spin_moment_μB_per_formula_unit": 4.0}, "list_of_orders": [{"order": "spins opposed in all of the Np–Np pairs at 7.68 Å and all at 8.00 Å", "energy_meV_per_magnetic_atom": -0.1}, {"order": "parallel spins", "energy_meV_per_magnetic_atom": 0}, {"order": "spins opposed in none of the Np–Np pairs at 7.68 Å and all at 8.00 Å", "energy_meV_per_magnetic_atom": 0.2}, {"order": "spins opposed in none of the Np–Np pairs at 7.68 Å and half at 8.00 Å", "energy_meV_per_magnetic_atom": 0.3}]}, "ground_state": {"method": "r²SCAN+rVV10", "program": "dft", "energy_above_hull_meV_per_atom": 29}, "notes_on_the_results": {"notes": ["By their coarse meshes of k-points, the list's energies can be several meV off.", "The magnetic order is undecided, since the lowest states are too close to rank with confidence. One of them has opposed spins and no net moment, and the values are for another. The spins lie 7.7 Å or more apart and hardly couple, so they would be paramagnetic at all but the lowest temperatures.", "This is the lowest state found from six collinear starts. The list's distances and energies, per Np, are from rougher runs with fewer k-points, on the structure relaxed from parallel spins. With the full k-points, and relaxed only where that promised a gain, the best other state lies within 0.1 meV per Np of it. The list leaves out further states, from +0.5 up."]}}